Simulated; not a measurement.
{"formula": "Ni3OF5", "space_group": "P1", "property": "spontaneous polarisation and its reversal", "method": {"name": "r²SCAN+U (U = 2.4 eV on Ni), by the Berry phase along a path from a relaxed non-polar structure, at 0 K", "program": "The DFT code, with our own scripts for that structure, the path, the branch and the barrier", "known_error": "No measurement tests this route's polarisation, but those of 22 ferroelectric phases were typically 28% from the measured ones in our tests."}, "notes": ["The polarisation by this route is the change from the reference, a non-polar structure halfway to the reversed crystal, on the one branch that the Berry phase follows over 11 points of a path from there to the crystal, which are interpolated and not relaxed. It is the charge that this route carries, and one that moves other atoms, or turns whole molecules, can give another size or the opposite sign.", "The components add as vectors along the cell's oblique axes, and so aren't projections.", "The reference was relaxed with its symmetry held, and is given with its own axes, origin and order of sites.", "The shifts of the crystal's sites run from the reference to the crystal, and are measured from the mean of the F atoms.", "The ideal field comes from the path's steepest slope of the energy against the polarisation, with the whole crystal turning over at once. Real crystals switch at far lower fields, by moving the walls between domains, if they don't break down first.", "Of six far references that were found, DFT was given only the two that a learned potential, PET-OMat, chose after relaxing each itself. No value here is the potential's.", "References were sought only in the cell of the crystal's magnetic order. An antipolar order that needs a larger cell wasn't tried, and could lie far lower, even below the crystal.", "Beside a near reference, a far one is taken for the top of the polar well only where a firm path with a low barrier leads to it.", "The remaining notes are on the crystal's structure and ground state.", "In our tests on five chlorides and bromides, the gap in r²SCAN with a U was up to 1.5 eV too narrow. We have tested no fluoride, whose gap may be several eV too narrow.", "r²SCAN+U can choose the wrong magnetic order, or give one to a crystal that really has none."], "caution": "Some of these results are doubtful; see the notes after them.", "structure": {"cell": {"a": 4.652, "b": 5.566, "c": 7.677, "alpha": 86.13, "beta": 90, "gamma": 90.03}, "sites": [["Ni", "1a", 0, 0, 0], ["Ni", "1a", 0, 0.6713, 0.3219], ["Ni", "1a", 0.5037, 0.4959, 0.9886], ["Ni", "1a", 0.512, 0.8402, 0.6576], ["Ni", "1a", 0.5253, 0.1594, 0.3291], ["Ni", "1a", 0.9984, 0.3237, 0.6537], ["O", "1a", 0.7041, 0.1272, 0.558], ["O", "1a", 0.8127, 0.961, 0.2259], ["F", "1a", 0.2026, 0.0323, 0.7651], ["F", "1a", 0.2043, 0.3657, 0.4215], ["F", "1a", 0.2064, 0.6982, 0.091], ["F", "1a", 0.3047, 0.8665, 0.4271], ["F", "1a", 0.3097, 0.5321, 0.7532], ["F", "1a", 0.3148, 0.1966, 0.0964], ["F", "1a", 0.704, 0.7953, 0.8912], ["F", "1a", 0.7044, 0.462, 0.2222], ["F", "1a", 0.8083, 0.6277, 0.5572], ["F", "1a", 0.8119, 0.2981, 0.8909]], "relaxed_in": "r²SCAN+U (U = 2.4 eV on Ni)", "starting_structure": "a calculated one from the Alexandria database"}, "values": {"spontaneous_polarisation_μC_per_cm2": null, "switching_barrier_upper_bound_meV_per_atom": 317, "polar_well_depth_upper_bound_meV_per_atom": 167, "ideal_switching_field_upper_bound_MV_per_cm": 222, "polarisation_by_this_route_μC_per_cm2": 66.6, "its_components_along_the_axes_μC_per_cm2": {"a": -0.1, "b": -66.7, "c": 0.1}, "quanta_between_branches_μC_per_cm2": {"a": 37.6, "b": 45.0, "c": 62.0}, "shifts_along_the_polarisation_Å": {"Ni1": 1.25, "Ni2": 1.23, "Ni3": 0.07, "Ni4": 0.04, "Ni5": 0.11, "Ni6": 1.34, "O1": -0.33, "O2": 0.17, "F1": 0.05, "F2": 0.04, "F3": 0.07, "F4": 0.03, "F5": 0.06, "F6": 0.08, "F7": -0.2, "F8": -0.15, "F9": -0.02, "F10": 0.02}, "reference_band_gap_eV": 1.2, "reference_energy_above_the_crystal_meV_per_atom": 167, "reference_structure": {"space_group": "P-1", "cell": {"a": 5.136, "b": 5.67, "c": 7.743, "alpha": 95.04, "beta": 109.09, "gamma": 91.87}, "sites": [["Ni", "2i", 0.2418, 0.4715, 0.8251], ["Ni", "2i", 0.2465, 0.1427, 0.4915], ["Ni", "2i", 0.2473, 0.8105, 0.158], ["O", "2i", 0.4688, 0.0385, 0.3446], ["F", "1a", 0, 0, 0], ["F", "1c", 0, 0.5, 0], ["F", "2i", 0.0075, 0.6687, 0.6637], ["F", "2i", 0.0091, 0.1699, 0.6696], ["F", "2i", 0.4831, 0.7289, 0.0043], ["F", "2i", 0.4858, 0.4061, 0.6754]]}}, "ground_state": {"method": "r²SCAN+U", "program": "dft", "energy_above_hull_meV_per_atom": 68, "magnetic_order": "antiferromagnetic"}, "notes_on_the_results": {"notes": ["The polarisation is given as this route's and not as the crystal's, since a path with a barrier of over 300 meV per atom doesn't show that a field could reverse the crystal.", "The path has a hump, 48% of the way from the crystal to the reference. It may be far smaller or absent on a better path, and another route could be easier. Without the hump, the barrier would be the reference's own height.", "The path has a gap at every point that was calculated.", "The search went on to far references, which take a large shear, or a shift of over 1.2 Å for some atom or 0.56 Å as a root mean square. Their paths' values are printed only for comparison, since a real crystal may well not switch by so long a route.", "A far one, in space group P-1, lies 212 meV per atom above the crystal. Its unrelaxed path's barrier is 305 meV per atom, and it carries 40.1 μC/cm².", "A far one, in space group P-1, lies 98.7 meV per atom above the crystal. It gives no polarisation, since the moments change on the way to it."]}, "run_times": {"this_property": ["r²SCAN+U relaxation, 6 runs (36 atoms, spin-polarised): from 33 s (3×3×3 k-mesh, 2 steps) to 4.7 min (36 k-points, 12 steps) on 16 vCPUs (Intel Xeon), summing to 12 min.", "r²SCAN+U single point, 3 runs (36 atoms, spin-polarised): from 72 s (112 k-points) to 92 s (96 k-points) on 16 vCPUs (Intel Xeon), summing to 4.1 min.", "r²SCAN+U single point with band energies, 6 runs (36 atoms, spin-polarised): from 96 s (96 k-points, bands at 30 k-points) to 3.1 min (96 k-points, bands at 105 k-points) on 16 vCPUs (Intel Xeon), summing to 12 min.", "r²SCAN+U single point with Berry-phase polarisation, 44 runs (36 atoms, 4×4×4 k-mesh, spin-polarised): 39 s to 2.8 min each on 16 vCPUs, summing to 78 min.", "The learned potential PET-OMat, screening of polarisation-switching paths (36 atoms, 6 paths): 63 s on 4 vCPUs (AMD EPYC).", "Together these used 28 vCPU-hours."]}}